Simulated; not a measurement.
{"formula": "WP2", "space_group": "Cmc2_1", "property": "electron–phonon coupling and superconductivity", "method": {"name": "Harmonic phonons and their coupling to the electrons by linear response in PBEsol, with spin–orbit coupling, and then the isotropic Eliashberg equations, with an assumed μ* of 0.13, the conventional value (arXiv:cond-mat/9604124), which we take at the phonons' root mean square energy", "program": "dft", "known_error": "In our tests on 11 heavy superconductors it gave 0.4 to 3.4 times the measured transition temperatures, and typically 0.8 times."}, "notes": ["The mesh of phonons stands for a supercell 15 Å wide. The electrons' smearing of 0.4 eV, with which the phonons were calculated, can hide a weak charge-density wave. For the sums over the Fermi surface, the phonons and their coupling were interpolated onto a much denser mesh.", "With an eighth of the points on the mesh for the Fermi surface, λ comes out within 1%. The full mesh's density of states is within 3% of the converged one. The phonons' own mesh wasn't refined. At q = (0, 0, 0.5), q = (0, 1, 0.5) and q = (0.5, 0.5, 0.5) in the reciprocal axes of the cell that is given, where a distortion would double the primitive cell, the phonons are merely interpolated, so an instability there could be missed.", "A transition temperature of zero means that none was found down to 0.1 K.", "It's in PBEsol since we don't run r²SCAN's linear response with spin–orbit coupling.", "The remaining notes are on the crystal's structure and ground state.", "A real form can lie above another if it is made at high pressure or temperature. DFT can also misrank two forms, as r²SCAN puts rutile above anatase, and hcp Co above bcc."], "caution": "Some of these results are doubtful; see the notes after them.", "structure": {"cell": {"a": 3.184, "b": 11.17, "c": 4.99}, "sites": [["W", "4a", 0, 0.0934, 0], ["P", "4a", 0, 0.2994, 0.1986], ["P", "4a", 0, 0.4308, 0.8815]], "relaxed_in": "r²SCAN", "starting_structure": "a measured one from the Crystallography Open Database"}, "values": {"electron_phonon_coupling_lambda": 0.21, "lambda_by_the_element_that_moves": {"W": 0.1, "P": 0.1}, "three_lowest_branches_share_of_lambda_percent": 26, "most_strongly_coupled_share_of_the_zone_that_gives_half_of_lambda_percent": 21, "superconducting_temperature_K": 0.0, "superconducting_temperature_at_other_mu_star_K": {"0.10": 0, "0.16": 0}, "superconducting_temperature_anisotropic_K": 0.0, "sommerfeld_coefficient_with_phonon_enhancement_mJ_per_K2_per_mol_of_formula_units": 1.7, "states_of_both_spins_at_fermi_level_per_eV_per_atom": 0.2, "plasma_energy_eV": 2.3, "root_mean_square_fermi_speed_1e6_m_per_s": 0.38, "coupling_weighted_logarithmic_mean_phonon_energy_meV": 26, "coupling_weighted_root_mean_square_phonon_energy_meV": 32, "lambda_times_mean_square_phonon_energy_meV2": 220, "phonon_energy_below_which_half_of_lambda_lies_meV": 22, "highest_phonon_energy_meV": 68}, "measured": ["The measured Sommerfeld coefficient is 1.5 mJ/K² per mole of formula units, at low temperatures, by heat capacity, on single crystals (Wang et al., arXiv:1708.08877, 2017).", "A measured coefficient includes the enhancement of the electrons' mass by phonons and by spin fluctuations.", "Measured: Sommerfeld coefficient 0.5 mJ/(K² mol of atoms) (at low temperatures, by heat capacity, on single crystals)."], "ground_state": {"method": "r²SCAN", "program": "dft", "energy_above_hull_meV_per_atom": 15, "magnetic_order": "none"}, "notes_on_the_results": {"notes": ["The values aren't for the structure given, but for the one to which it relaxes again in PBEsol without spin–orbit coupling, where its volume is 2.1% smaller.", "The density of states is averaged over much less than 0.1 eV, and a mean over that range differs from it.", "The remaining notes are on the crystal's structure and ground state.", "The crystal lies 15 meV per atom above another structure of this formula, one from our own calculations in space group P-6m2."]}, "run_times": {"this_property": ["PBEsol single point, 2 runs (6 atoms): 3 s (135 k-points) and 10 s (1,080 k-points) on 4 vCPUs (AMD EPYC).", "PBEsol relaxation (6 atoms, 480 k-points, 7 steps): 8 s on 4 vCPUs (AMD EPYC).", "PBEsol+SOC DFPT electron–phonon coupling with its ground state, Boltzmann resistivity and Eliashberg equations (6 atoms, 288 k-points, 36-point q-mesh, 7,776-point fine k- and q-mesh): 56 min on 60 vCPUs (Intel Xeon).", "Together these used 57 vCPU-hours."]}}